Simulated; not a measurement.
{"series": "Core levels after adsorption of fluorinating gases on hydroxylated anatase TiO₂(001), with 4.7 terminal OH per nm²", "what_changes": "the gas", "about": "These values are gathered from the members' own records, and the series may have further members that aren't given here. A pair of members is compared in the methods that have both. The methods disagree on it if two put it in opposite orders, each by more than any stated margin, and it's otherwise too close to tell if one is within that margin. Signs are counted likewise. A percentage is null where the mean size is within the margin. Agreement between methods doesn't show that they're right.", "quantities": [{"quantity": "shift of the named atom's line from the free molecule's, in eV", "methods_and_checks": ["Plane-wave PAW DFT in VASP 6.6.1, as the difference of total energies with and without a core hole, corrected on a surface for the hole's periodic images. Each functional takes the same structure, which r²SCAN+rVV10 in our DFT code relaxed, mostly from a learned potential's proposal. Each element's binding energies are tied to one measured line, so the functionals' agreement on their size shows little, and it's their changes between members that test them. The runs have a frozen core, and on our test molecules r²SCAN's 2p shifts of Al, Si, P and S were on average 6 to 7% larger than all-electron PySCF's, by up to 0.6 eV, and some metals' were off by as large a share or more. A small shift whose initial- and final-state parts nearly cancel can be off by a larger one. A member with unlike atoms of an element gives the sort that its note names. Unless the quantity names an element, that atom can be of another element from one member to the next, as the one that binds comes first. Outside metals each face has its own zero, its vacuum level, so a change of binding energy between faces includes that of their potentials, and spectra wouldn't show it as it stands. Members can differ in their site and coverage, and their own records have the known errors."], "members": [{"member": "ClF3", "note": "2p3/2 of Cl in ClF3, bonded to 2 F, and to O of the surface; counted from free ClF3's Cl bonded to 3 F; its own record has a doubt; its sort is unchecked against measurements. Its energy was slow to settle, probably as electrons drifted into a level that the hole pulls down, so every functional's value may include some or all of that transfer.", "r²SCAN": -3.96, "HSE06": -3.39, "PBEsol": -4.02}, {"member": "XeF2", "note": "1s of F in XeF2, bonded to Xe, and to Ti of the surface; counted from free XeF2's F bonded to Xe; its own record has a doubt; its sort is unchecked against measurements. Its energy was slow to settle, probably as electrons drifted into a level that the hole pulls down, so every functional's value may include some or all of that transfer.", "HSE06": -0.54, "PBEsol": -0.82}]}, {"quantity": "F 1s binding energy from the clean face's vacuum level, in eV", "methods_and_checks": ["Plane-wave PAW DFT in VASP 6.6.1, as the difference of total energies with and without a core hole, corrected on a surface for the hole's periodic images. Each functional takes the same structure, which r²SCAN+rVV10 in our DFT code relaxed, mostly from a learned potential's proposal. Each element's binding energies are tied to one measured line, so the functionals' agreement on their size shows little, and it's their changes between members that test them. The runs have a frozen core, and on our test molecules r²SCAN's 2p shifts of Al, Si, P and S were on average 6 to 7% larger than all-electron PySCF's, by up to 0.6 eV, and some metals' were off by as large a share or more. A small shift whose initial- and final-state parts nearly cancel can be off by a larger one. A member with unlike atoms of an element gives the sort that its note names. Unless the quantity names an element, that atom can be of another element from one member to the next, as the one that binds comes first. Outside metals each face has its own zero, its vacuum level, so a change of binding energy between faces includes that of their potentials, and spectra wouldn't show it as it stands. Members can differ in their site and coverage, and their own records have the known errors."], "members": [{"member": "ClF3", "note": "1s of F in ClF3, bonded to Ti of the surface; its own record has a doubt; its sort is unchecked against measurements", "r²SCAN": 689.79, "HSE06": 689.77, "PBEsol": 689.8}, {"member": "XeF2", "note": "1s of F in XeF2, bonded to Xe, and to Ti of the surface; its own record has a doubt; its sort is unchecked against measurements. Its energy was slow to settle, probably as electrons drifted into a level that the hole pulls down, so every functional's value may include some or all of that transfer.", "HSE06": 690.68, "PBEsol": 690.64}]}, {"quantity": "shift from the substrate's own line, of a surface atom that the species has changed, in eV", "methods_and_checks": ["Plane-wave PAW DFT in VASP 6.6.1, as the difference of total energies with and without a core hole, corrected on a surface for the hole's periodic images. Each functional takes the same structure, which r²SCAN+rVV10 in our DFT code relaxed, mostly from a learned potential's proposal. Each element's binding energies are tied to one measured line, so the functionals' agreement on their size shows little, and it's their changes between members that test them. The runs have a frozen core, and on our test molecules r²SCAN's 2p shifts of Al, Si, P and S were on average 6 to 7% larger than all-electron PySCF's, by up to 0.6 eV, and some metals' were off by as large a share or more. A small shift whose initial- and final-state parts nearly cancel can be off by a larger one. A member with unlike atoms of an element gives the sort that its note names. Unless the quantity names an element, that atom can be of another element from one member to the next, as the one that binds comes first. Outside metals each face has its own zero, its vacuum level, so a change of binding energy between faces includes that of their potentials, and spectra wouldn't show it as it stands. Members can differ in their site and coverage, and their own records have the known errors."], "members": [{"member": "ClF3", "note": "2p3/2 of surface Ti bonded to 5 O, and to F of the species; its own record has a doubt; its sort is unchecked against measurements", "r²SCAN": 0.12, "HSE06": 0.1, "PBEsol": 0.12}, {"member": "XeF2", "note": "2p3/2 of surface Ti bonded to 5 O, and to F of the species; its sort is unchecked against measurements", "r²SCAN": -0.08, "HSE06": -0.14, "PBEsol": -0.04}], "agreement": {"margin": 0.1, "all methods": {"on_each_member's_sign": {"agree": 0, "disagree": 0, "too_close_to_tell": 2}, "on_each_pair's_order": {"agree": 1, "disagree": 0}}, "HSE06 against r²SCAN": {"on_each_member's_sign": {"agree": 0, "disagree": 0, "too_close_to_tell": 2}, "on_each_pair's_order": {"agree": 1, "disagree": 0}, "mean_difference": -0.04, "mean_absolute_difference_as_percent_of_the_mean_size": null, "mean_absolute_difference_in_changes_between_members_as_percent_of_their_mean_size": 20.0}, "PBEsol against r²SCAN": {"on_each_member's_sign": {"agree": 1, "disagree": 0, "too_close_to_tell": 1}, "on_each_pair's_order": {"agree": 1, "disagree": 0}, "mean_difference": 0.02, "mean_absolute_difference_as_percent_of_the_mean_size": null, "mean_absolute_difference_in_changes_between_members_as_percent_of_their_mean_size": 20.0}}}]}